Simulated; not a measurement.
{"property": "XPS core-level shifts at a defect", "host": "monoclinic HfO₂", "formula": "HfO2", "space_group": "P2_1/c", "defect": "an interstitial Au", "symbol": "Au_i(+1)", "charge": 1, "series": ["Core-level shifts of Au in monoclinic HfO₂", "Core-level shifts of the host's atoms around an interstitial guest in monoclinic HfO₂"], "method": "Every value is calculated by DFT, and not measured, in the plane-wave PAW program VASP 6.6.1. The cell has 144 sites, on a lattice from r²SCAN in our DFT code, with one mean-value k-point, a cutoff of 410 eV and the PAW files Au, Hf_sv_GW and O. The start is the lowest state of this charge in an earlier search of many sites, shapes and spins, in r²SCAN and HSE06. Its relaxation is in the meta-GGA r²SCAN, as a closed shell. That state's bonds, charges and core levels are used to choose at most three atoms, within 5.5 Å of the defect. On that structure, r²SCAN, the screened hybrid HSE06 and the GGA PBEsol give each one's binding energy as the difference of two total energies (ΔSCF), without and with a whole core hole. Its electron leaves the cell, the valence electrons relax, and the atoms and the other core electrons are held. The hole has no spin, and there is no spin–orbit coupling. Such an energy holds a constant of the PAW file, so only its shift is given, from a reference in the same supercell. Our own code aligns each cell with the perfect one by its far atoms' core levels, and takes out the potential of a charged defect's images, as Kumagai and Oba's point charges (Phys. Rev. B 89, 195205) in the crystal's calculated static permittivity. Bader charges are from critic2, with the smooth valence density summed in the whole density's basins, so they can differ from all-electron ones. The warm-ups start from neutral atoms' density, which in a charged cell draws a harmless warning from VASP's mixer (BRMIX).", "definitions": "A positive shift is to a higher binding energy. It's that between two peaks of one sample, with one Fermi level, in the limit of few defects. A defect that moves the Fermi level also moves all the peaks together, which isn't counted. A charged defect's own potential is counted, with no screening by free carriers or by a nearby defect of the other sign. The initial-state part is from the Kohn–Sham core level in the ground state, and the screening part is the rest, which is negative where the electrons screen the hole better than at the reference. The final state is the one that an SCF with a closed shell reached, and there are no satellites, widths or intensities. Few atoms lie beside a dilute defect, so a shift doesn't show that its peak could be seen. A small v is a vacancy.", "lab_check": "This method missed its lab check, whose mark was a mean miss of 25%. On 36 shifts of a host's atom with one or two known bonds changed, r²SCAN's mean miss was 0.63 eV, or 56% of the measured shifts' mean size (59% in HSE06 and 52% in PBEsol). Of the 34 that were measured at 0.3 eV or more, it gave 33 the right sign and 1 almost no shift, but it gave the smaller shift of Si–H in silicon the wrong sign. All are lines of O, C, Si, Ge or As, so no metal's line was checked, and none was measured at a lone defect in a bulk crystal. They are of the same bond at a surface, at an interface or in a film, where its strain, screening and charge differ. Our shift was too large in 13 of the 14 where our defect was charged (mostly O–H), and too small in 15 of the 22 where it was neutral. On 6 shifts between two forms of a guest, mostly in heavily doped or implanted samples, r²SCAN's mean miss was 2.55 eV (89%), with every sign right. Most of that miss is from two shifts in SiO₂ between forms of opposite charge, which it made about 2.5 times too large.", "known_error": "In our tests in r²SCAN, a cell about twice as large moved 35 shifts at 16 charged defects by a mean 0.02 eV (1.5% of their mean size) and at most 0.08, and 12 shifts at 6 neutral ones by a mean 0.04 eV (6%) and at most 0.15, at a deep defect in silicon. A cutoff of 600 eV with harder PAW files for the light elements moved 20 shifts by a mean 0.01 eV (0.7%). Like atoms' core levels in the perfect cells differ by up to 0.04 eV, and mostly by under 0.01, so a shift of under 0.1 eV means little. Searching 47 defects again, with three times the random moves, found a state that was over 0.1 eV lower at 5 of their 154 stable charges (3%), all in oxides.", "notes": ["Au's PAW file holds its 5s and 5p shells frozen. It wasn't tested, but in our tests on gas molecules such files made W's and Pt's 4f shifts 31 and 4% larger than all-electron ΔSCF's in PySCF.", "In our tests on a few gas molecules, this PAW file for Hf, with its frozen core, made Hf 4f shifts from the HfO₂ molecule's line about 0.3 eV (19%) larger than all-electron ΔSCF's in PySCF."], "lines": [{"line": "Au 4f", "atom": "Au1", "which": "the defect's own Au", "neighbours_in_r²SCAN": "6 O at 2.07 to 2.60 Å and 4 Hf at 2.65 to 2.83 Å", "Bader_charge_in_r²SCAN_e": 0.3, "against": "the line of Au_Hf(-3) in the same crystal", "shift_eV": {"r²SCAN": 1.78, "HSE06": 1.89, "PBEsol": 1.73}, "agreement_between_methods": "The three methods agree on the sign. They span 0.16 eV, or 9% of their mean size.", "parts_in_r²SCAN_eV": {"initial_state": 1.85, "screening": -0.07}, "alignment_and_images_included_in_r²SCAN_eV": 0.91, "reference_sites_in_r²SCAN": [{"neighbours": "2 O at 1.99 to 2.01 Å and 1 Hf at 2.81 Å", "Bader_charge_e": 0.4}]}, {"line": "O 1s", "atom": "O2", "which": "the O whose bonds the defect changes most, or one of several such, which is on or near a site of its own, 2.1 Å from the nearest part of the defect", "neighbours_in_r²SCAN": "1 Au at 2.07 Å and 3 Hf at 2.15 to 2.22 Å", "Bader_charge_in_r²SCAN_e": -1.15, "against": "the line of O on the same kind of site in the perfect crystal", "shift_eV": {"r²SCAN": 0.72, "HSE06": 0.75, "PBEsol": 0.74}, "shift_from_the_mean_line_of_all_its_sites_eV": {"r²SCAN": 0.48, "HSE06": 0.5, "PBEsol": 0.51}, "agreement_between_methods": "The three methods agree on the sign. They span 0.03 eV, or 4% of their mean size.", "parts_in_r²SCAN_eV": {"initial_state": 1.24, "screening": -0.52}, "alignment_and_images_included_in_r²SCAN_eV": 0.33, "reference_sites_in_r²SCAN": [{"share": 0.5, "neighbours": "4 Hf at 2.14 to 2.25 Å", "Bader_charge_e": -1.35, "shift_from_the_mean_eV": 0.24}, {"is_this_atom's": true, "share": 0.5, "neighbours": "3 Hf at 2.04 to 2.14 Å", "Bader_charge_e": -1.29, "shift_from_the_mean_eV": -0.24}]}, {"line": "Hf 4f", "atom": "Hf8", "which": "the Hf whose bonds the defect changes most, or one of several such, which is on or near a site of its own, 2.7 Å from the nearest part of the defect", "neighbours_in_r²SCAN": "7 O at 2.06 to 2.25 Å and 1 Au at 2.65 Å", "Bader_charge_in_r²SCAN_e": 2.58, "against": "the line of Hf in the perfect crystal", "shift_eV": {"r²SCAN": 0.27, "HSE06": 0.29, "PBEsol": 0.24}, "agreement_between_methods": "The three methods agree on the sign. They span 0.05 eV, or 19% of their mean size.", "parts_in_r²SCAN_eV": {"initial_state": 0.4, "screening": -0.13}, "alignment_and_images_included_in_r²SCAN_eV": 0.33, "reference_sites_in_r²SCAN": [{"neighbours": "7 O at 2.04 to 2.25 Å", "Bader_charge_e": 2.65}]}], "structure_in_r²SCAN": {"shape": "One Au lies between the sites, with 6 O at 2.07 to 2.60 Å and 4 Hf at 2.65 to 2.83 Å.", "largest_force_eV_per_Å": 0.03, "triplet_above_the_closed_shell_at_this_structure_and_k_point_eV": 2.84, "nearest_and_most_shifted_atoms": {"columns": "atom, x, y and z (Å from the defect's middle), Bader charge (e), and initial-state shift (eV; Au 4f, Hf 4f and O 1s) from its own site in the perfect crystal, or for one of the defect's own atoms from its reference", "rows": ["Au1 0.000 0.000 0.000 +0.30 +1.85", "O2 -0.744 -1.409 1.315 -1.15 +1.24", "O3 1.765 0.982 -0.800 -1.28 +0.83", "O4 -1.291 1.755 0.328 -1.23 +0.69", "O5 1.327 1.154 1.874 -1.35 +0.27", "O6 -0.596 0.625 -2.443 -1.29 +0.37", "O7 -0.020 -2.081 -1.558 -1.28 +0.30", "Hf8 -2.464 -0.058 0.975 +2.58 +0.40", "Hf9 1.172 -0.537 -2.329 +2.60 +0.25", "Hf10 0.642 2.696 0.502 +2.60 +0.30", "Hf11 0.695 -2.717 0.398 +2.63 +0.35", "O12 2.308 -1.563 -0.584 -1.35 +0.10", "Hf13 2.902 -0.055 0.880 +2.64 +0.27", "O14 1.740 -1.577 2.056 -1.36 +0.33", "Hf15 0.208 -0.492 3.104 +2.65 +0.38", "O16 -1.522 0.591 2.761 -1.30 +0.27", "O17 -3.389 -1.580 2.121 -1.33 +0.37", "O18 -3.900 1.098 1.903 -1.34 +0.37"]}, "references": {"Au_Hf(-3)": "One Au lies between the sites, with 2 O at 1.99 to 2.01 Å and 1 Hf at 2.81 Å. A 7-fold site of Hf is empty, 1.21 Å from the Au."}, "primitive_cell_Å": ["5.1136 0.0000 -0.0068", "0.0000 5.1816 0.0000", "-0.8647 0.0000 5.2237"], "supercell_matrix": [[-1, 2, -1], [1, 2, 1], [2, -1, -1]], "nearest_image_Å": 12.4}, "run_times": ["r²SCAN relaxation in VASP, with core levels and a triplet's single point, 2 runs (144 to 145 atoms): 923 to 987 s each on 16 vCPUs (AMD EPYC, Intel Xeon).", "r²SCAN relaxation of the perfect cell in VASP, with core levels and Bader charges (144 atoms): 341 s on 16 vCPUs (AMD EPYC).", "r²SCAN single point in VASP, and its Bader charges in critic2, 3 runs (144 to 145 atoms): 254 to 354 s each on 16 vCPUs (AMD EPYC).", "r²SCAN single points without a core hole and with each, in VASP, from a semilocal warm-up, 4 runs (144 to 145 atoms): 522 to 1,224 s each on 16 vCPUs (AMD EPYC).", "HSE06 single point without a core hole, in VASP, from a semilocal warm-up, 3 runs (144 to 145 atoms): 1,096 to 1,922 s each on 16 vCPUs (AMD EPYC, Intel Xeon).", "HSE06 single point with a core hole, in VASP, from a semilocal warm-up, 7 runs (144 to 145 atoms): 1,254 to 2,218 s each on 16 vCPUs (AMD EPYC, Intel Xeon).", "PBEsol single points without a core hole and with each, in VASP, from a semilocal warm-up, 4 runs (144 to 145 atoms): 296 to 655 s each on 16 vCPUs (AMD EPYC, Intel Xeon).", "PBEsol single point without a core hole, in VASP, from a semilocal warm-up (144 atoms): 222 s on 16 vCPUs (AMD EPYC)."]}